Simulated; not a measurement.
{"formula": "Ni11As8", "space_group": "P4_12_12", "property": "electric field gradients and quadrupole couplings", "method": {"name": "r²SCAN", "program": "our DFT code", "known_error": "In our tests on 74 crystals, 83 quadrupole couplings of various elements lay typically 10% from the measured ones, and within 25% four times in five, though small ones can be far off."}, "notes": ["The gradients are for atoms at rest. Vzz is the tensor's principal value of largest size. A coupling is the size of eQVzz/h, for the isotope's tabulated quadrupole moment Q (Stone, IAEA, INDC(NDS)-0833, 2021). A site's number counts its element's sites in the structure's order."], "caution": "Some of these results are doubtful; see the notes after them.", "values": {"sites": {"Ni1": {"Vzz_1e21_V_per_m2": -2.31, "asymmetry": 0.03, "isotope": "61Ni", "quadrupole_coupling_size_MHz": 9.03, "highest_NQR_line_MHz": 4.52}, "Ni2": {"Vzz_1e21_V_per_m2": -3.46, "asymmetry": 0.89, "isotope": "61Ni", "quadrupole_coupling_size_MHz": 13.5, "highest_NQR_line_MHz": 7.61}, "Ni3": {"Vzz_1e21_V_per_m2": -2.28, "asymmetry": 0.57, "isotope": "61Ni", "quadrupole_coupling_size_MHz": 8.95, "highest_NQR_line_MHz": 4.71}, "Ni4": {"Vzz_1e21_V_per_m2": -3.56, "asymmetry": 0.86, "isotope": "61Ni", "quadrupole_coupling_size_MHz": 13.9, "highest_NQR_line_MHz": 7.78}, "Ni5": {"Vzz_1e21_V_per_m2": -2.26, "asymmetry": 0.53, "isotope": "61Ni", "quadrupole_coupling_size_MHz": 8.84, "highest_NQR_line_MHz": 4.62}, "Ni6": {"Vzz_1e21_V_per_m2": 3.32, "asymmetry": 0.94, "isotope": "61Ni", "quadrupole_coupling_size_MHz": 13.0, "highest_NQR_line_MHz": 7.38}, "As1": {"Vzz_1e21_V_per_m2": 1.76, "asymmetry": 0.56, "Vzz_axis": "at 72° to its shortest bond (to Ni)", "isotope": "75As", "quadrupole_coupling_size_MHz": 13.3, "highest_NQR_line_MHz": 6.97}, "As2": {"Vzz_1e21_V_per_m2": 4.76, "asymmetry": 0.25, "Vzz_axis": "at 58° to its shortest bond (to Ni)", "isotope": "75As", "quadrupole_coupling_size_MHz": 35.8, "highest_NQR_line_MHz": 18.1}, "As3": {"Vzz_1e21_V_per_m2": 3.97, "asymmetry": 0.85, "Vzz_axis": "at 26° to its shortest bond (to Ni)", "isotope": "75As", "quadrupole_coupling_size_MHz": 29.9, "highest_NQR_line_MHz": 16.6}, "As4": {"Vzz_1e21_V_per_m2": 10.5, "asymmetry": 0.98, "isotope": "75As", "quadrupole_coupling_size_MHz": 78.9, "highest_NQR_line_MHz": 45.3}, "As5": {"Vzz_1e21_V_per_m2": 3.26, "asymmetry": 0.46, "Vzz_axis": "at 59° to its shortest bond (to Ni)", "isotope": "75As", "quadrupole_coupling_size_MHz": 24.5, "highest_NQR_line_MHz": 12.7}}}, "structure": {"cell": {"a": 6.822, "c": 21.788}, "sites": [["Ni", "4a", 0.1231, 0.1231, 0], ["Ni", "8b", 0.0631, 0.123, 0.3278], ["Ni", "8b", 0.0704, 0.6269, 0.3279], ["Ni", "8b", 0.1238, 0.6267, 0.9818], ["Ni", "8b", 0.1269, 0.8191, 0.0784], ["Ni", "8b", 0.1232, 0.6893, 0.672], ["As", "4a", 0.3784, 0.3784, 0], ["As", "4a", 0.8705, 0.8705, 0], ["As", "8b", 0.1237, 0.6258, 0.8749], ["As", "8b", 0.1241, 0.1243, 0.1218], ["As", "8b", 0.1217, 0.3706, 0.2501]], "relaxed_in": "r²SCAN", "starting_structure": "a measured one from the Crystallography Open Database"}, "ground_state": {"method": "r²SCAN", "program": "our DFT code", "energy_above_hull_meV_per_atom": 0, "magnetic_order": "none"}, "notes_on_the_results": {"notes": ["By Löwdin's projections, As2's p orbital along the axis of Vzz holds 1.18 electrons, and the two across it 1.24 each on average; As3's p orbital along the axis of Vzz holds 1.22 electrons, and the two across it 1.29 each on average; As4's p orbital along the axis of Vzz holds 1.19 electrons, and the two across it 1.30 each on average. These counts move charge from anions to cations, so they compare only between sites with like neighbours, and to about 0.03 electron. In our tests an imbalance of under 0.2 electron followed the gradient poorly.", "The gradient at Ni1, Ni2, Ni3, Ni4, Ni5 and Ni6 is less sure than the known error says. In our repeats of gradients over 0.3 × 10²¹ V/m² that passed our other checks, our DFT code's and VASP's sizes differed by over a quarter at 17 of 48 sites of Ni and 12 of 44 of Ir, against 4% of all others.", "At Ni1, Ni2, Ni3, Ni4, Ni5 and Ni6, a coarser mesh of k-points may change the gradient by up to a quarter, or by 0.04 × 10²¹ V/m² where it is small.", "Where the asymmetry is near 1, Vzz's sign and axis say little."]}, "run_times": {"this_property": ["Our DFT code, r²SCAN single point with electric field gradients, 2 runs (76 atoms): 12 min (50 k-points) and 16 min (128 k-points) on 16 vCPUs (Intel Xeon).", "Our DFT code, r²SCAN single point (76 atoms, 100 k-points): 16 min on 16 vCPUs (Intel Xeon).", "Together these used 12 vCPU-hours."]}}